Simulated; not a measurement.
{"formula": "ScMn2Al", "space_group": "P4mm", "property": "Bader charges", "method": {"name": "r²SCAN, with Bader's analysis of the density", "program": "our DFT code", "known_error": "In our tests on over 100 crystals, our DFT code's and VASP's mean charges of an element differed by 0.01 e in the median, and by about 0.3 e at most, in perchlorates, where our DFT code's match a calculation with all the electrons."}, "notes": ["Sites are numbered by element in the order of the structure's list, and are given only where an element's atoms differ by 0.05 e or more.", "A Bader charge is not an oxidation state: in a salt it's usually smaller, and in an alloy it also counts how the atoms share the space.", "Our own script averages the atoms' charges, and gives any maximum of the density on a bond between two like atoms of a non-metal or metalloid to those atoms.", "Electrons between the atoms, as in an electride, count as an atom's unless the density has a maximum there.", "The remaining notes are on the crystal's structure and ground state.", "r²SCAN can give a metal moments that are too large, or that the real one lacks, and can choose the wrong order.", "r²SCAN's large moments on Mn made several metals' volumes over 5% too large in our tests."], "structure": {"cell": {"a": 3.063, "c": 7.1}, "sites": [["Sc", "1a", 0, 0, 0], ["Mn", "1a", 0, 0, 0.4737], ["Mn", "1b", 0.5, 0.5, 0.2713], ["Al", "1b", 0.5, 0.5, 0.6997]], "relaxed_in": "r²SCAN", "starting_structure": "a calculated one from the Alexandria database"}, "values": {"mean_charges_e": {"Sc": 1.24, "Mn": -0.39, "Al": -0.45}, "charges_of_unlike_sites_e": {"Mn1": -0.19, "Mn2": -0.6}, "mean_basin_volumes_Å3": {"Sc": 12.7, "Mn": 17.0, "Al": 20.0}}, "ground_state": {"method": "r²SCAN", "program": "our DFT code", "energy_above_hull_meV_per_atom": 81, "magnetic_order": "antiferromagnetic"}, "run_times": {"this_property": ["Our DFT code, r²SCAN single point with Bader charges (8 atoms, 676 k-points, spin-polarised): 71 s on 4 vCPUs (Intel Xeon)."]}}